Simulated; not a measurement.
{"formula": "BaAuAl2Sn", "space_group": "I4mm", "property": "relaxed structure and formation energy", "method": {"name": "r²SCAN", "program": "our DFT code", "known_error": "On alloys and other crystals with few anions or none in our tests, it missed measured formation enthalpies by 0.05 eV per atom and volumes by 1.5% on average. Its competing phases and elements may have used any of our builds. Put on one zero, their energies agreed within 0.13 meV per atom in nine of ten, but about one magnetic run in fifty ended in another state."}, "notes": ["A learned potential took the relaxation's first steps, and DFT finished it. No distortion of lower symmetry was looked for, except any that an order of spins or orbitals brings, so the crystal may be unstable against one.", "The values with spin–orbit coupling rest on a further run, with no atom moved. All the others leave it out. In our tests on six compounds, our DFT code and VASP differed by 0.01 eV per atom on average in the coupling's effect on the formation energy.", "The hull is built from a list of measured and predicted phases of these elements, in the same method. Most of those were relaxed by a learned potential and then loosely by DFT, which in a few left the potential's cell as it was.", "In our tests the cohesive energies of 22 transition metals missed by 0.4 eV per atom on average, and a compound carries its elements' errors in proportion.", "The states at the Fermi level are averaged over about 0.1 eV.", "The formation energy is relative to bcc Ba, fcc Au, fcc Al and grey Sn.", "Our list of phases has no other structure of this formula, so none was compared.", "r²SCAN puts grey tin, the reference for Sn, about 0.1 eV per atom too far below white tin, the metal (against the real difference in Mehl et al., arXiv:2010.07168). So a metal's formation energy can be about 0.1 eV too high for each Sn atom, as our fit to measured intermetallics also finds, with a wide scatter. That changes its energy above the hull only where elemental Sn is a competing phase."], "values": {"formation_energy_eV_per_atom": -0.594, "energy_above_hull_meV_per_atom": 34, "cohesive_energy_eV_per_atom": 3.77, "band_gap_eV": 0.0, "states_at_fermi_level_per_eV_per_atom": 0.32, "unenhanced_sommerfeld_coefficient_mJ_per_K2_per_mol_of_atoms": 0.75, "density_g_per_cm3": 6.87, "volume_Å3_per_atom": 24.5, "magnetic_order": "none", "formation_energy_with_spin_orbit_eV_per_atom": -0.611, "band_gap_with_spin_orbit_eV": 0.0, "states_at_fermi_level_with_spin_orbit_per_eV_per_atom": 0.3, "dimensions_of_bonding": 3, "is_polar": true, "nearest_neighbours_Å": {"Au–Al": 2.58, "Al–Sn": 2.88, "Ba–Sn": 3.47}, "neighbours": {"Ba": "4 Sn at 3.47 Å, 4 Au at 3.64 Å and 8 Al (4 at 3.64 and 4 at 3.77 Å)", "Au": "4 Al at 2.58 Å, 1 Sn at 2.90 Å and 4 Ba at 3.64 Å", "Al": "2 Au at 2.58 Å (126° apart), 2 Sn at 2.88 Å, 4 Al at 3.24 Å and 4 Ba (2 at 3.64 and 2 at 3.77 Å)", "Sn": "4 Al at 2.88 Å, 1 Au at 2.90 Å and 4 Ba at 3.47 Å"}, "lowest_mixture_of_other_formulas": [{"formula": "AuAl2", "space_group": "Fm-3m", "share_of_atoms": 0.6, "formation_energy_eV_per_atom": -0.483, "structure_is_from": "the Materials Project"}, {"formula": "BaSn", "space_group": "Cmcm", "share_of_atoms": 0.4, "formation_energy_eV_per_atom": -0.846, "structure_is_from": "the Materials Project"}], "energy_above_that_mixture_meV_per_atom": 34}, "structure": {"cell": {"a": 4.587, "c": 11.646}, "sites": [["Ba", "2a", 0, 0, 0], ["Au", "2a", 0, 0, 0.3578], ["Al", "4b", 0, 0.5, 0.2568], ["Sn", "2a", 0, 0, 0.607]], "relaxed_in": "r²SCAN", "before_relaxation": {"source": "a calculated one from the Open Quantum Materials Database", "space_group": "I4mm", "cell": {"a": 4.638, "c": 11.559}, "sites": [["Ba", "2a", 0, 0, 0], ["Au", "2a", 0, 0, 0.3547], ["Al", "4b", 0, 0.5, 0.2551], ["Sn", "2a", 0, 0, 0.6042]]}}, "repeats": [{"of": "relaxation and ground state", "report": ["VASP relaxed BaAuAl₂Sn again in r²SCAN, from our DFT code's structure but with its own starting spins, with VASP's own PAW files and energies of the elements. Our DFT code's values are in brackets.", "It has space group I4mm, with a = 4.588 Å (4.587 Å), c = 11.629 Å (11.646 Å), and no atom shifted by more than 0.007 Å within the cell.", "Formation energy: −0.591 eV per atom (−0.594).", "Volume: 24.47 Å³ per atom (24.50).", "Gap: 0.00 eV (0.00)."], "run_times": {"this_calculation": ["The learned potential PET-OMat, finite-difference Hessian to precondition DFT's relaxation, 2 runs (5 atoms): 9 s each on 4 vCPUs (AMD EPYC)."]}}], "notes_on_the_results": {"notes": ["No moments survive from a start with parallel spins."]}, "run_times": {"relaxation_and_ground_state": ["The learned potential PET-MAD, first guess at the structure, which DFT may not use (5 atoms): 10 s on 4 vCPUs (AMD EPYC).", "Our DFT code, r²SCAN single point, 4 runs (5 atoms): from 4 s (243 k-points, light settings) to 9 s (864 k-points) on 4 vCPUs (AMD EPYC), summing to 28 s.", "Our DFT code, r²SCAN relaxation (5 atoms, 400 k-points, 5 steps): 16 s on 4 vCPUs (AMD EPYC).", "Our DFT code, r²SCAN single point with band energies (5 atoms, 400 k-points, bands at 153 k-points): 20 s on 4 vCPUs (AMD EPYC).", "Our DFT code, r²SCAN single point with density of states (5 atoms, 147 k-points, 1,176-point k-mesh for the density of states): 9 s on 4 vCPUs (AMD EPYC).", "Our DFT code, r²SCAN+SOC single point with density of states (5 atoms, 147 k-points, 1,176-point k-mesh for the density of states): 12 s on 16 vCPUs (AMD EPYC).", "Together these used 8.7 vCPU-minutes."]}}